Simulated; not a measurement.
{"title": "Diffusion of Rh through Ta₂AlC, by Al vacancies", "series": ["Guests in Ta₂AlC, on the Al site", "Rh in conducting carbides, on a metal's site"], "method": "Plane-wave PAW DFT in our DFT code, in a neutral periodic cell of the ideal crystal, of fixed size, at 0 K, with no zero-point energy or spin–orbit coupling. The learned potential PET-OMat-S 1.0 proposed starting structures, and gives none of the values. r²SCAN relaxed them with quicker settings: a 2×2×2 k-mesh, a smearing of 0.2 eV, coarser grids, larger cores for a host's late metals, and plane waves that fade out around 390 eV. r²SCAN's energies are single points at those structures, on a 6×6×5 mesh (interpolated from a coarser one) with that cutoff at 450 eV and a search for lower electronic and magnetic states, and are extrapolated from a smearing of 0.1 eV to none. PBEsol, RPBE and optB86b-vdW gave single points on the coarse mesh, with spin only where r²SCAN has moments and with those structures stretched to each one's own lattice, and take r²SCAN's correction for the mesh. Tantalum has 13 valence electrons.", "search": "The potential found 11 forms and tried 62 paths between them. r²SCAN then made 17 relaxations, screened the saddles that could matter by single points, and made 14 climbing-image elastic bands, from bent starts. No saddle's vibrations were calculated. The search allows one vacancy, within 6.1 Å of the guest, and at most one host atom on a wrong site, so it leaves out clusters of vacancies. This is diffusion through the perfect lattice, while in a real film grain boundaries are often much faster.", "definitions": "The migration barrier is the highest saddle of the lowest path found on which the guest can travel without end, over the defect's lowest form. The pair has to travel as a whole, so the vacancy must also get round the guest, or leave it and come back. A binding energy is positive where the two attract. The activation energies are the highest saddle over the lone guest on its site, with and without the cost of making the vacancy, and hold at low temperature while few guests are paired. But where a vacancy costs less than the binding energy, most guests on these sites are paired in equilibrium, so the one with equilibrium vacancies counts from the pair, and equals the migration barrier. Clusters aren't allowed for. A guest that prefers another sort of site has to pay that difference too. A removed host atom joins its own pure element (body-centred cubic Ta; face-centred cubic Al; diamond), so energies for different sites aren't for one equilibrium. A relaxation volume is by how much the defect would swell the crystal at a fixed shape (which the bulk modulus also assumes), and directions are on the conventional cell's three axes.", "known_errors": "Against measurements, the main method's activation energies with equilibrium vacancies, taken at a pure element's chemical potential or midway between the two and not at these records' narrower limits, were 51% off on average (2.25 eV, and at worst 101% too high, for Mo in MoSi₂) for 10 cases in TiC, ZrC, NbC, NiAl, MoSi₂, TiSi₂, CoSi₂ and TiN, and 9 were too high. That misses our mark for the values. The other functionals erred alike. The cell's size and the search's limits explain a part. The rest, which wasn't tested, is probably that real samples are off stoichiometry, and diffuse by clusters of defects or along boundaries. So diffusion in a real film may be many decades faster. The barrier wasn't checked apart from the other terms. In tests, a final mesh 1.6 times as dense moved 9 barriers by 0.01 eV on average (0.4% of their size, and 0.03 eV at most), and 21 vacancies' formation energies by 0.03 eV on average (1.4% of their size, and 0.13 eV at most). Cells of twice the size moved 14 barriers by 0.09 eV on average (3.0% of their size, and 0.39 eV at most), and 12 vacancies' formation energies by 0.07 eV on average (2.3% of their size, and 0.29 eV at most). VASP in our DFT code's place moved 7 barriers by 0.01 eV on average (0.3% of their size, and 0.02 eV at most), and 4 vacancies' formation energies by 0.01 eV on average (0.3% of their size, and 0.02 eV at most). The search can miss a lower path or form. Of 53 routes that a test searched again, twice as hard and with other potentials, 4 ended with a saddle or a resting form over 0.1 eV lower, and 2 with one that much higher, by up to 23% of the barrier. Binding energies are less sure in proportion. The denser mesh moved 7 of them by 0.03 eV on average (9% of their size, and 0.06 eV at most), and the larger cells moved 10 by 0.04 eV (10%, and 0.14 eV at most).", "doubts": ["Some of these results are doubtful; see the notes after them."], "host": {"name": "Ta₂AlC", "structure": "layered MAX phase", "space_group": "P6_3/mmc (194)", "r²SCAN lattice constants, Å": [3.076, 3.076, 13.93], "r²SCAN bulk modulus, GPa": 205, "supercell": "128 sites, at least 12.3 Å from their images", "formation energy, eV per atom": {"r²SCAN": -0.62, "PBEsol": -0.58, "RPBE": -0.56, "optB86b-vdW": -0.57}}, "values": {"migration barrier, eV": {"r²SCAN": 0.83, "PBEsol": 0.78, "RPBE": 0.72, "optB86b-vdW": 0.75}, "vacancy's formation energy, eV": {"against pure Al": {"r²SCAN": 2.94, "PBEsol": 3.01, "RPBE": 2.71, "optB86b-vdW": 2.92}}, "activation energy with equilibrium vacancies, eV": {"against pure Al": {"r²SCAN": 3.91, "PBEsol": 3.88, "RPBE": 3.56, "optB86b-vdW": 3.77}}, "binding energy of the lowest pair, eV": {"r²SCAN": -0.14, "PBEsol": -0.1, "RPBE": -0.13, "optB86b-vdW": -0.1}, "activation energy at a fixed concentration of vacancies, eV": {"r²SCAN": 0.96, "PBEsol": 0.87, "RPBE": 0.85, "optB86b-vdW": 0.85}, "r²SCAN binding energy of a pair 5.33 Å apart, partly with the quicker settings, eV": -0.14, "the path's highest hop that moves the guest": {"in which": "the guest moves 3.21 Å", "its top over the lowest pair, eV": {"r²SCAN": 0.83, "PBEsol": 0.78, "RPBE": 0.72, "optB86b-vdW": 0.75}}, "directions": "That barrier is for travel within the (0 0 1) plane or any equivalent. No way in all three dimensions was established. A vacancy that goes further than 6.1 Å from the guest wasn't tried, and might open more directions at that barrier.", "agreement": "r²SCAN, PBEsol, RPBE and optB86b-vdW put the migration barrier from 0.72 to 0.83 eV, a spread of 13% of r²SCAN's value."}, "rates": {"about": "Each is log₁₀ of a rate in s⁻¹, as ν exp(−E/kT) with that functional's energy. ν is 1.9 THz, the frequency in a sine-shaped well of the limiting hop's r²SCAN height, length and mass. That leaves out the entropy and the number of equivalent hops, which can add two or more decades, and an error of 0.1 eV is 0.75 decades at 400 °C.", "one pair's passages over the highest saddle": {"100 °C": {"r²SCAN": 1.1, "PBEsol": 1.8, "RPBE": 2.5, "optB86b-vdW": 2.2}, "400 °C": {"r²SCAN": 6.1, "PBEsol": 6.5, "RPBE": 6.9, "optB86b-vdW": 6.7}, "800 °C": {"r²SCAN": 8.4, "PBEsol": 8.6, "RPBE": 8.9, "optB86b-vdW": 8.8}}}, "the lowest form, in r²SCAN": {"form": "The guest is on a site of Al, 0.6 Å from its centre. Empty or shared sites: Al (3.2 Å from the guest), Al (3.6 Å from the guest). An atom of Al lies off the sites, 2.56 Å from the guest.", "guest's nearest atoms' distances, Å": {"Al": [2.56, 2.58, 2.6, 2.92], "Ta": [2.73, 2.73, 2.78, 2.78, 3.23, 3.23]}, "guest's moment, μB": 0.0, "relaxation volume, Å³": 2.7, "atoms around the guest (x y z from it, Å)": "Al 0.72 2.46 0.00; Al -1.04 -2.36 0.00; Al -2.57 0.41 0.00; Ta 0.48 -1.44 -2.27; Ta 0.48 -1.44 2.27; Ta -1.04 1.27 2.24; Ta -1.04 1.27 -2.24; Al 1.98 -2.15 0.00; Ta 1.99 1.23 -2.22; Ta 1.99 1.23 2.22"}, "the highest saddle, in r²SCAN": {"on a hop in which": "the guest moves 3.21 Å", "guest's nearest atoms' distances, Å": {"Al": [2.47, 2.82], "Ta": [2.57, 2.57, 3.05, 3.05, 3.06, 3.06]}, "guest's moment, μB": 0.0, "relaxation volume, Å³": 0.9, "atoms around the guest (x y z from it, Å)": "Al 2.13 1.26 0.00; Ta -1.04 -0.59 2.27; Ta -1.04 -0.59 -2.27; Al -2.45 -1.40 0.00; Ta 2.01 -0.58 2.22; Ta 2.01 -0.58 -2.22; Ta 0.49 2.06 2.22; Ta 0.49 2.06 -2.22"}, "path": {"about": "Energies here are r²SCAN's with the quicker settings, over form A, which is the lowest with the final ones. These hops can be repeated without end, and each round advances the guest by 3.08 Å along [0 1 0] on average.", "forms": {"A": {"energy, eV": 0.0, "form": "The guest is on a site of Al, 0.6 Å from its centre. Empty or shared sites: Al (3.2 Å from the guest), Al (3.6 Å from the guest). An atom of Al lies off the sites, 2.56 Å from the guest."}, "B": {"energy, eV": 0.02, "form": "The guest is on a site of Al, 0.18 Å from its centre. Empty site: Al (3.1 Å from the guest)."}, "C": {"energy, eV": 0.0, "form": "The guest is on a site of Al, 0.42 Å from its centre. Empty site: Al (5.1 Å from the guest)."}}, "hops": [{"from": "A", "to": "B", "in which": "an atom of Al moves 1.59 Å", "top, eV": 0.1}, {"from": "B", "to": "C", "in which": "an atom of Al moves 2.94 Å", "top, eV": 0.64}, {"from": "C", "to": "B", "in which": "an atom of Al moves 3.0 Å", "top, eV": 0.64}, {"from": "B", "to": "A", "in which": "an atom of Al moves 1.59 Å", "top, eV": 0.1}, {"from": "A", "to": "A", "in which": "the guest moves 3.21 Å", "top, eV": 0.77}]}, "notes_on_the_results": {"doubts": ["The host's atoms are arranged otherwise in the lowest pair than round the lone vacancy. The other methods take r²SCAN's choice for each, which may itself make their binding energies differ."]}, "run_times": ["r²SCAN relaxation of the perfect supercell, in our DFT code (128 atoms): 80 s on 16 vCPUs (AMD EPYC).", "r²SCAN single points at the full cutoff, on the fine mesh with a search for lower electronic states, and on the coarse mesh, in our DFT code, 2 runs (127 to 128 atoms): 339 to 433 s each on 32 vCPUs (AMD EPYC).", "single points in PBEsol, RPBE, optB86b-vdW, in our DFT code, 2 runs (127 to 128 atoms): 121 to 212 s each on 8 vCPUs (AMD EPYC).", "relaxations of a reference crystal or molecule in each functional, in our DFT code, 10 runs (1 to 8 atoms): 5 to 43 s each on 8 vCPUs (AMD EPYC).", "a search for forms and paths with the learned potential PET-OMat-S 1.0, which only proposes structures (127 atoms): 607 s on 8 vCPUs (Intel Xeon).", "a stretch of the search for the lowest path, which is many r²SCAN relaxations and elastic bands, in our DFT code (127 atoms): 361 s on one H100.", "r²SCAN single points at the full cutoff, on the fine mesh with a search for lower electronic states, and on the coarse mesh, in our DFT code, 5 runs (127 to 128 atoms): 34 to 49 s each on one H100.", "single points in PBEsol, RPBE, optB86b-vdW, in our DFT code, 2 runs (127 to 128 atoms): 15 to 24 s each on one H100.", "a search for single sites' forms with the learned potential PET-OMat-S 1.0, which only proposes structures, 2 runs (127 to 128 atoms): 84 to 206 s each on 4 vCPUs (AMD EPYC).", "r²SCAN relaxations of one site, in our DFT code, 2 runs (127 to 128 atoms): 257 to 299 s each on 8 vCPUs (AMD EPYC, AMD EPYC 9755)."]}